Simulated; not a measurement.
{"formula": "Zr2Rh2BiSb", "space_group": "Pm", "property": "band gap", "method": {"name": "HSE06, without phonons or spin–orbit coupling, but for the values that name the coupling", "program": "dft", "known_error": "In our tests on 13 compounds of Ru, Rh or Os without moments, to which it gave under 2.3 eV, HSE06's gap was always wider than the measured one, by 0.35 eV on average."}, "notes": ["The change that spin–orbit coupling makes to the gap is from HSE06 made self-consistent with it.", "Coordinates of k are in the reciprocal axes of the conventional cell."], "structure": {"cell": {"a": 11.001, "b": 4.489, "c": 11.008, "beta": 109.49}, "sites": [["Zr", "1a", 0, 0, 0], ["Zr", "1a", 0.2469, 0, 0.751], ["Zr", "1a", 0.4973, 0, 0.5025], ["Zr", "1a", 0.749, 0, 0.2564], ["Zr", "1b", 0.1233, 0.5, 0.3808], ["Zr", "1b", 0.374, 0.5, 0.1274], ["Zr", "1b", 0.6212, 0.5, 0.8754], ["Zr", "1b", 0.8747, 0.5, 0.6269], ["Rh", "1a", 0.002, 0, 0.7516], ["Rh", "1a", 0.2466, 0, 0.5059], ["Rh", "1a", 0.5029, 0, 0.257], ["Rh", "1a", 0.7479, 0, 0.0019], ["Rh", "1b", 0.1245, 0.5, 0.1226], ["Rh", "1b", 0.3694, 0.5, 0.8734], ["Rh", "1b", 0.6183, 0.5, 0.6232], ["Rh", "1b", 0.8742, 0.5, 0.3834], ["Bi", "1a", 0.2483, 0, 0.2532], ["Bi", "1a", 0.4979, 0, 0.0028], ["Bi", "1a", 0.7484, 0, 0.7513], ["Bi", "1b", 0.8741, 0.5, 0.1286], ["Sb", "1a", 0.9983, 0, 0.5031], ["Sb", "1b", 0.1236, 0.5, 0.8762], ["Sb", "1b", 0.3723, 0.5, 0.6271], ["Sb", "1b", 0.6235, 0.5, 0.3784]], "relaxed_in": "r²SCAN", "starting_structure": "a calculated one from the Open Quantum Materials Database"}, "values": {"band_gap_eV": 1.42, "gap_type": "direct", "valence_top_at": "Γ", "conduction_bottom_at": "Γ", "least_direct_gap_eV": 1.42, "band_gap_with_spin_orbit_eV": 1.34, "least_direct_gap_with_spin_orbit_eV": 1.34}, "ground_state": {"method": "r²SCAN", "program": "dft", "energy_above_hull_meV_per_atom": 1, "band_gap_eV": 1.21, "band_gap_with_spin_orbit_eV": 1.14, "magnetic_order": "none"}, "notes_on_the_results": {"notes": ["The conduction bands are as low at the zone-boundary point k = (0, 0.5, 0), to within 0.01 eV."]}, "run_times": {"this_property": ["HSE06 single point with band energies (24 atoms, 48 k-points, bands at 4 k-points): 86 s on 32 vCPUs (AMD EPYC).", "HSE06 single point (24 atoms, 12 k-points): 33 s on 16 vCPUs (AMD EPYC).", "HSE06+SOC single point (24 atoms, 12 k-points): 3.3 min on 32 vCPUs (AMD EPYC).", "Together these used 2.7 vCPU-hours."]}}